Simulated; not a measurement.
{"formula": "Ba2CuMgCr2F14", "space_group": "C2/c", "property": "Bader charges", "method": {"name": "r²SCAN+U (U = 3 eV on Cu and 1 eV on Cr), with Bader's analysis of the density", "program": "our DFT code", "known_error": "In our tests on over 100 crystals, our DFT code's and VASP's mean charges of an element differed by 0.01 e in the median, and by about 0.3 e at most, in perchlorates, where our DFT code's match a calculation with all the electrons."}, "notes": ["Sites are numbered by element in the order of the structure's list, and are given only where an element's atoms differ by 0.05 e or more.", "A Bader charge is not an oxidation state: in a salt it's usually smaller, and in an alloy it also counts how the atoms share the space.", "Our own script averages the atoms' charges, and gives any maximum of the density on a bond between two like atoms of a non-metal or metalloid to those atoms.", "The remaining notes are on the crystal's structure and ground state.", "In our tests on five chlorides and bromides, the gap in r²SCAN with a U was up to 1.5 eV too narrow. We have tested no fluoride, whose gap may be several eV too narrow.", "r²SCAN+U can choose the wrong magnetic order, or give one to a crystal that really has none."], "caution": "The crystal's structure or ground state is in some doubt; see the notes after the results.", "structure": {"cell": {"a": 13.908, "b": 5.174, "c": 14.402, "beta": 91.33}, "sites": [["Ba", "8f", 0.1854, 0.4334, 0.1205], ["Cu", "4a", 0, 0, 0], ["Mg", "4e", 0, 0.948, 0.25], ["Cr", "8f", 0.1183, 0.4918, 0.3731], ["F", "8f", 0.0055, 0.3849, 0.6629], ["F", "8f", 0.0508, 0.0651, 0.1218], ["F", "8f", 0.0772, 0.3106, 0.4826], ["F", "8f", 0.1086, 0.1999, 0.2903], ["F", "8f", 0.1352, 0.2135, 0.9526], ["F", "8f", 0.1668, 0.2996, 0.7754], ["F", "8f", 0.2534, 0.0912, 0.5917]], "relaxed_in": "r²SCAN+U (U = 3 eV on Cu and 1 eV on Cr)", "starting_structure": "a calculated one from the Materials Project"}, "values": {"mean_charges_e": {"Ba": 1.76, "Cu": 1.45, "Mg": 1.82, "Cr": 2.05, "F": -0.78}, "charges_of_unlike_sites_e": {"F1": -0.79, "F2": -0.8, "F3": -0.74, "F4": -0.8, "F5": -0.77, "F6": -0.78, "F7": -0.77}, "mean_basin_volumes_Å3": {"Ba": 22.9, "Cu": 9.0, "Mg": 5.1, "Cr": 7.4, "F": 13.2}}, "ground_state": {"method": "r²SCAN+U", "program": "our DFT code", "energy_above_hull_meV_per_atom": 23, "magnetic_order": "ferrimagnetic", "kind_of_order_is_decided_in_this_method": false}, "notes_on_the_results": {"notes": ["The remaining notes are on the crystal's structure and ground state.", "The magnetic order is undecided, since the lowest states are too close to rank with confidence."]}, "run_times": {"this_property": ["Our DFT code, r²SCAN+U single point with Bader charges (40 atoms, 80 k-points, spin-polarised): 1.9 min on 16 vCPUs (AMD EPYC)."]}}